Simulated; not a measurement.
{"formula": "ScWN3", "space_group": "R3c", "property": "point defect", "of": {"defect": "Sc vacancy"}, "method": {"name": "HSE06 supercell at one k-point, with the atoms held where r²SCAN left them after a search in PBEsol, and corrected for its size", "program": "VASP 6.6.1, with our DFT code for the band gap and the permittivities, and pydefect 0.10.1 for the correction"}, "notes": ["Charges from +3 to −3 were calculated, in a supercell of 80 atoms whose images lie 10.6 Å apart. There, at one mean-value k-point, away from Γ, VASP relaxed 42 defect structures with PBEsol, and then, with r²SCAN, the best at each charge that the defect held. A relaxation stops, often at its first step in the second functional, once it is predicted to gain under 4 meV more in the first or 8 meV in the second, and that gain is counted. One that runs out of steps may have up to 50 meV left. The size correction (after Kumagai and Oba) uses a static permittivity of 23 to 90 by axis.", "At a charge of −1 or above, the vacancy's holes can bond the anions around it in many ways. So further starting structures brought those anions together, or moved one towards the empty site. The most promising new structures, if any, were also relaxed in r²SCAN, and count where it finds them clearly lower. A still lower one isn't ruled out.", "Only the nearest neighbours are listed, so longer bonds may be left out.", "The remaining notes are on the crystal's structure and ground state.", "The gap in r²SCAN is typically 20 to 30% too narrow, by our tests.", "With spin–orbit coupling a gap in r²SCAN is usually too narrow, so it needn't be nearer the real one than the gap without."], "caution": "Some of these results are doubtful; see the notes after them.", "values": {"host_band_gap_eV": 2.44, "stable_charges": null, "transition_levels": [{"charges": "+3/-3", "above_valence_band_eV": null, "below_conduction_band_eV": null}]}, "structure": {"cell": {"a": 5.318, "c": 14.16}, "sites": [["Sc", "6a", 0, 0, 0], ["W", "6a", 0, 0, 0.2207], ["N", "18b", 0.0545, 0.3402, 0.2782]], "relaxed_in": "r²SCAN", "starting_structure": "a calculated one from the Alexandria database"}, "ground_state": {"method": "r²SCAN", "program": "our DFT code", "energy_above_hull_meV_per_atom": 49, "magnetic_order": "none"}, "notes_on_the_results": {"notes": ["VASP then ran HSE06 on six of the defect's structures and on the perfect cell, with the atoms held. Those are the states that were stable in r²SCAN or might become so, and the hybrid hasn't tested any other charge. The valence-band top is the perfect cell's highest level, moved by r²SCAN's step from its k-point to the true top, and the gap of 2.4 eV is HSE06's by our DFT code. These values leave out spin–orbit coupling, which narrows the ground state's gap by 0.11 eV.", "As the Fermi level rises through the gap, the defect's charge seems to go from +3 to −3. (+3/−3) isn't settled: at a charge of −2, its hole might trap itself in so polar a crystal, and no distortion that would trap it was calculated. Whatever that state's energy, the charges −1 and −3 cross 0.91 eV above the valence-band top and 1.53 eV below the conduction-band bottom. The charge of +3 may not be stable at all, since the state at a charge of −2 may lie lower.", "Counting from the valence-band top, the study from r²SCAN's energies, in the same gap, has (+3/−3) unsettled at 1.45 eV.", "At a charge of −3, its 6 nearest N (at first 2.19 to 2.27 Å away) move about 0.1 Å outwards. At a charge of +3, one N atom nearby moves 1.8 Å, and then has 2 N at 1.29 to 1.32 Å.", "At a charge of +1, HSE06 leaves a force of 1.7 eV/Å, net of any in the perfect cell, on an atom of a localised state that misses being stable by 0.49 eV, so that state might gain up to some tenths of an eV by relaxing.", "These further numbers aren't settled. By HSE06's own states, at +3, +2, +1, 0, −1 and −3, (+3/−3) lies 0.88 eV below the conduction-band bottom.", "The study in r²SCAN has these doubts, which the hybrid hasn't tested. With the Fermi level at the valence-band top, W on Sc's site and a distant vacancy of W together cost 3.1 eV less, so there this vacancy may turn into such a pair.", "HSE06 often makes so wide a gap too narrow, by a few tenths of an eV or, in the widest, by over 2 eV, so levels may lie further from one edge or both than is given, and one just inside the true gap may be missed."], "on_the_method": {"known_error": "This sort of defect wasn't checked systematically, but donors' levels deeper than 0.1 eV were 0.3 eV from measured ones on average, and anion vacancies' 0.5 eV."}}, "run_times": {"this_property": ["Our DFT code, r²SCAN single point (10 atoms, 108 k-points): 9 s on 4 vCPUs (AMD EPYC).", "Our DFT code, HSE06 single point with band energies (10 atoms, 108 k-points, bands at 4 k-points): 41 s on 16 vCPUs (AMD EPYC).", "Our DFT code, r²SCAN single point with band energies (10 atoms, 196 k-points, bands at 4 k-points): 10 s on 4 vCPUs (AMD EPYC).", "Our DFT code, r²SCAN DFPT Γ-point phonons, permittivity and Born charges with their ground state (10 atoms, 5×5×5 k-mesh, further k-points of its own for the field's response): 23 s on 16 vCPUs (AMD EPYC).", "pydefect, finite-size charge corrections, 51 runs: 2 to 4 s each on 4 vCPUs, summing to 2.1 min.", "Its runs, timed or not, include those on the perfect crystal, and the semilocal search for the defect's structures."]}}